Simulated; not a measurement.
{"formula": "LiCl·H2O", "space_group": "Cmcm", "property": "lattice thermal conductivity", "of": {"temperature_K": 300}, "method": {"name": "the phonons' Boltzmann equation with three-phonon, four-phonon and isotope scattering, and wave-like tunnelling between branches, on forces from r²SCAN", "program": "The DFT code, phono3py 4.13 and FourPhonon 1.3, with our own scripts for the force constants", "known_error": "In our tests near 300 K, some in PBEsol, crystals that were too anharmonic for this method or had imaginary modes came out at 0.3 to 4 times the measured value."}, "notes": ["Wavevectors q are in the reciprocal axes of the conventional cell.", "The remaining notes are on the crystal's structure and ground state.", "The gap in r²SCAN is typically 20 to 30% too narrow, by our tests."], "caution": "Some of these results are doubtful; see the notes after them.", "values": {"conductivity_W_per_m_K": null}, "structure": {"cell": {"a": 7.592, "b": 7.681, "c": 7.591}, "sites": [["Li", "4a", 0, 0, 0], ["Li", "4c", 0, 0.3197, 0.25], ["O", "8f", 0, 0.2652, 0.507], ["H", "16h", 0.1004, 0.3147, 0.5705], ["Cl", "8g", 0.2389, 0.0248, 0.25]], "relaxed_in": "r²SCAN", "starting_structure": "a measured one from the Crystallography Open Database"}, "ground_state": {"method": "r²SCAN", "program": "dft", "energy_above_hull_meV_per_atom": 0, "magnetic_order": "none"}, "notes_on_the_results": {"notes": ["The conductivity isn't settled, since the calculation gives its phonons a mean width of 29.1% of their frequencies, counting none as over 100%, which is too wide for the method, whose limit is 8%. That width may be the method's error, since the crystal has stiff bonds, with phonons up to 3558 cm⁻¹, and where such bonds swing, as in a molecular ion, this method can overstate four-phonon scattering. Without four-phonon scattering, whose calculated rates are unsure once they are so high, the mean width would be 7.7%. The fitted force constants give no imaginary phonon.", "The solution itself came to 1.41 W/(m K), as a mean over directions. That and the figures below may be far off, and count as no values. In our tests, crystals that were too anharmonic mostly came out at 0.4 to 0.9 times their measured conductivities, but CuI at 4 times. The force constants were fitted to the forces in 70 randomly displaced supercells, with Born charges found by perturbation theory with r²SCAN.", "By direction, the solution came to 1.57 W/(m K) along a, 1.22 along b and 1.43 along c.", "The heat capacity is 2.42 MJ/(m³ K). In displacements as large as classical thermal motion's, the cubic forces are 23% of the harmonic ones. The strongest bonds set that figure, which says little of a loosely held atom. Over all the modes, most of which carry little heat, the phonons' widths are on average 29.1% of their frequencies, and would be 7.7% without four-phonon scattering. Four-phonon collisions make 33% of the scattering of those that carry the heat.", "Half of the heat is carried by phonons below 55 cm⁻¹, and nine tenths below 137, in a spectrum that reaches 3558 and whose widest gap runs from 1698 to 3476. Half is carried by free paths of over 6.0 nm, in modes that hold 0.56% of the heat capacity. Half is carried by phonons that are faster than 2.8 km/s, and half by those that live longer than 1.8 ps. These medians follow whichever modes still carry the heat, so more scattering can raise them.", "By frequency, 48% of the heat is carried below 50 cm⁻¹, and from there, in steps of 25 cm⁻¹, the shares are 23, 9, 7, 4, 1, 2 and 1%, with 5% above 225. By branch, counted from the lowest at each wavevector, the first 6 carry 21, 30, 26, 3, 3 and 2%, and the other 54 together 15%.", "These are the 8 modes with the largest shares of the heat on this mesh of 250 wavevectors, each with its number of equivalent wavevectors, its frequency, speed and lifetime, and their joint share: branch 3 at q = (0, 0, 1/5), ×2, 47 cm⁻¹, 5.2 km/s, 4.5 ps, 5.7%; branch 3 at q = (0, 1/5, 0), ×2, 42 cm⁻¹, 4.7 km/s, 5.4 ps, 5.5%; branch 2 at q = (0, 0, 1/5), ×2, 30 cm⁻¹, 3.3 km/s, 10 ps, 5.2%; branch 2 at q = (0, 1/5, 0), ×2, 30 cm⁻¹, 3.4 km/s, 8.6 ps, 4.4%; branch 3 at q = (1/5, 0, 0), ×2, 47 cm⁻¹, 5.2 km/s, 3.0 ps, 3.7%; branch 1 at q = (1/5, 0, 1/5), ×4, 37 cm⁻¹, 2.8 km/s, 5.7 ps, 3.5%; branch 3 at q = (0, 1/5, 1/5), ×4, 67 cm⁻¹, 5.0 km/s, 1.8 ps, 3.5%; branch 2 at q = (1/5, 1/5, 1/5), ×8, 45 cm⁻¹, 2.8 km/s, 2.5 ps, 2.8%. The modes nearest Γ also stand for the longer waves that the mesh misses, so their shares, and those of the lowest frequencies, depend on the mesh. The four-phonon rates are sampled at random, so the lifetime and share of a mode that is scattered mostly that way can be far off.", "It would be 33% higher without four-phonon scattering, the same with one isotope of each element, and the same by relaxation times. Tunnelling between modes gives 57% of it, or 0.81 W/(m K), which is left out of the shares of the heat above. Our own correction for the longest sound waves, which phono3py's mesh samples poorly, gives 9% of the conductivity. In grains of 100 nm, whose walls scatter every phonon, it is 1.34 W/(m K), or 95% as much. That includes 0.81 W/(m K) of tunnelling, which was calculated again with the walls' scattering added to the modes' widths. Of the heat in those grains, tunnelling aside, half is carried below 58 cm⁻¹ and nine tenths below 150, and the lowest three branches carry 74%. With tunnelling, the conductivity within such a grain is 1.53 W/(m K) along a, 1.15 along b and 1.34 along c. Tunnelling isn't calculated again for the mean values without four-phonon scattering and with one isotope of each element, but is held at 0.81 W/(m K).", "By the fitted force constants, the lowest optical mode at Γ is 96 cm⁻¹, with 72% of its kinetic energy on Cl and 25% on O; and the lowest mode of the waves that double the cell, at q = (0, 0, 1/2), is 68 cm⁻¹, moving the atoms mostly along a, with 61% of its kinetic energy on Cl, 21% on O and 15% on Li. A mode can be low because its atoms are heavy, so these shares needn't show which atom is held most loosely.", "At 300 K its phonons are strongly damped. Heat then also shifts their frequencies, which is left out, and can change the value by a third or more. The widths and the four-phonon share may be too high, and the conductivity too low, since the crystal has stiff bonds, with phonons up to 3558 cm⁻¹, and where such bonds swing, as in a molecular ion, this method can overstate four-phonon scattering. Hydrogen's zero-point motion is large, and its effect on the force constants is left out. In our test, r²SCAN gave LiH 1.5 times its measured conductivity, and NaH 3 times a pressed pellet's.", "A separate calculation of its harmonic spectrum, by frozen waves, found no imaginary mode at its own wavevectors."]}, "run_times": {"this_property": ["Drawing of randomly displaced supercells: 2 s on 4 vCPUs (Intel Xeon).", "r²SCAN single point, 70 runs: from 4 s (60 atoms, 2×2×2 k-mesh) to 12 s (100 atoms, 6 k-points) on 16 vCPUs (AMD EPYC), summing to 8.4 min.", "r²SCAN single point, 4 runs (60 atoms, 6 k-points): 13 to 14 s each on 4 vCPUs (AMD EPYC), summing to 53 s.", "r²SCAN DFPT permittivity and Born charges with their ground state (20 atoms, 36 k-points, further k-points of its own for the field's response): 9 s on 16 vCPUs (AMD EPYC).", "phono3py and FourPhonon, phonon Boltzmann transport with three-phonon scattering and randomly sampled four-phonon processes, after a fit of force constants to given forces (20 atoms, 250 three-phonon q-points): 4.6 min on 16 vCPUs (AMD EPYC).", "Together these used 3.6 vCPU-hours."]}}